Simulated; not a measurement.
{"formula": "BS", "space_group": "R-3m", "property": "self-trapping of a carrier as a small polaron", "of": {"carrier": "electron"}, "method": {"name": "r²SCAN+rVV10 supercell at one k-point, searched from several distortions in PBEsol, with the carrier's self-interaction avoided by taking its energy from an orbital of the distorted, neutral cell and its forces from a run with a twentieth of it", "program": "VASP 6.6.1, with our DFT code for the permittivities", "known_error": "In 34 cases in oxides and halides, of which only three were free holes, it agreed with measurement on whether a carrier traps itself."}, "notes": ["A starting distortion around a single atom was calculated for B, and for no other element.", "The remaining notes are on the crystal's structure and ground state.", "The gap in r²SCAN+rVV10 is typically 20 to 30% too narrow, by our tests."], "values": {"trapping_energy_eV": 0.0}, "structure": {"cell": {"a": 3.05, "c": 20.446}, "sites": [["B", "6c", 0, 0, 0.0415], ["S", "6c", 0, 0, 0.251]], "relaxed_in": "r²SCAN+rVV10", "starting_structure": "a calculated one from the Open Quantum Materials Database"}, "ground_state": {"method": "r²SCAN+rVV10", "program": "our DFT code", "energy_above_hull_meV_per_atom": 0, "magnetic_order": "none"}, "notes_on_the_results": {"notes": ["The supercell has 64 atoms, and its images lie 9.8 Å apart. In that cell, at one mean-value k-point, away from Γ, VASP relaxed two starting distortions with PBEsol, in which none bound the electron, and then the likeliest of them with r²SCAN+rVV10. In r²SCAN+rVV10, at that k-point, the undistorted cell's lowest empty orbital is 65% on B and 35% on S, counting only what lies within spheres about the atoms, which would miss much of it if it is s-like.", "No self-trapped electron was found. From the likeliest starting structure it spread too far to count as localised in both functionals, even when the forces that it exerts on the atoms were artificially increased. So the trapping energy is given as 0. A large polaron, wider than the cell, isn't ruled out."]}, "run_times": {"this_property": ["Our DFT code, r²SCAN single point, 2 runs (4 atoms): 2 s (200 k-points) and 3 s (722 k-points) on 4 vCPUs (Intel Xeon 6975P-C).", "Our DFT code, r²SCAN single point with band energies, 2 runs (4 atoms, 200 k-points): 5 s (bands at 34 k-points) and 12 s (bands at 105 k-points) on 4 vCPUs (Intel Xeon).", "Our DFT code, r²SCAN DFPT Γ-point phonons, permittivity and Born charges with their ground state (4 atoms, 200 k-points, further k-points of its own for the field's response): 16 s on 4 vCPUs (AMD EPYC)."]}}